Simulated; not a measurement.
{"formula": "Sr2ZnO2IBr", "space_group": "I4mm", "property": "orbital make-up of the electronic states", "method": {"name": "r²SCAN+rVV10, with Löwdin's projections of the states", "program": "our DFT code", "known_error": "In our tests on 61 crystals, our DFT code and VASP agreed within 0.05 eV on a centre and 1 point on a share nine times in ten, but another choice of orbitals often changes a share by 10 to 60% of itself, and typically moves a centre by 0.1 eV, or by 0.3 for an early metal's d and 0.7 for a metal's p."}, "notes": ["Our DFT code projects the states on free atoms' orbitals, made orthogonal by Löwdin's method, and our own script averages over energy, so counts and shares are approximate.", "A shell's centre is the mean energy of the middle 80% of its filled states, over all its element's atoms, and its marks are the means around their 10% and 90% points. Its count includes its share of the bonds, so a formally empty shell has one too.", "What a shell has below the lowest energy that is counted, as in the 2s bands of N, O and F, is left out, so its count can be short.", "In our tests against measurement (in arXiv:1505.05245 and arXiv:2007.11150), r²SCAN put the d states of Zn and Cd 1.6 to 3.2 eV too high.", "Energies are from the valence-band top, and states are counted down to −12 eV, or −17 for Zn 3d. A shell may have gaps between its marks, so its centre is a mean and needn't be a level. Weight in a distant band can pull a mark far out, and the centre too.", "The shares of the highest filled and the lowest empty state are means over any states that are degenerate with them. Those within 0.3 eV can differ, since a flatter band nearby can outweigh that state.", "The empty d shell of Sr is projected on for the shares, and not for the counts.", "The d shell of Sr is wide enough to take in part of the neighbours' states, so its weight in the filled states can be too high.", "These states are calculated without spin–orbit coupling, which would split Br 4p and I 5p.", "The remaining notes are on the crystal's structure and ground state.", "The gap of an oxide of Zn, Cd, In or tetravalent Sn in r²SCAN+rVV10 is often half the real one."], "caution": "Some of these results are doubtful; see the notes after them.", "structure": {"cell": {"a": 4.095, "c": 17.899}, "sites": [["Sr", "2a", 0, 0, 0], ["Sr", "2a", 0, 0, 0.18], ["Zn", "2a", 0, 0, 0.5901], ["O", "4b", 0, 0.5, 0.0883], ["I", "2a", 0, 0, 0.4044], ["Br", "2a", 0, 0, 0.7509]], "relaxed_in": "r²SCAN+rVV10", "starting_structure": "a calculated one from the Open Quantum Materials Database"}, "values": {"filled_shells": {"Zn 3d": {"electrons_per_atom": 9.9, "centre_eV": -6.15, "lower_mark_eV": -6.7, "upper_mark_eV": -4.4}, "O 2p": {"electrons_per_atom": 5.4, "centre_eV": -2.87, "lower_mark_eV": -5.7, "upper_mark_eV": -1.6}, "I 5p": {"electrons_per_atom": 5.7, "centre_eV": -2.68, "lower_mark_eV": -4.0, "upper_mark_eV": -1.7}, "Br 4p": {"electrons_per_atom": 5.7, "centre_eV": -3.59, "lower_mark_eV": -4.6, "upper_mark_eV": -2.4}}, "shares_within_0.3_eV_of_the_valence_band_top_percent": {"O 2p": 78, "Zn 3d": 20, "the rest": 2}, "shares_within_0.3_eV_of_the_conduction_band_bottom_percent": {"Sr 4d": 12, "Br 4p": 6, "I 5p": 6, "O 2p": 2, "the rest": 74}, "shares_of_the_highest_filled_state_percent": {"O 2p": 79, "Zn 3d": 20, "the rest": 1}, "shares_of_the_lowest_empty_state_percent": {"Br 4p": 5, "I 5p": 5, "Sr 4d": 4, "the rest": 86}}, "ground_state": {"method": "r²SCAN+rVV10", "program": "our DFT code", "energy_above_hull_meV_per_atom": 14, "magnetic_order": "none"}, "notes_on_the_results": {"notes": ["The rest of the states lies in shells that aren't named, such as most elements' outer s, or in no orbital, as between the atoms. At the conduction-band bottom it is so large that the named shells are a poor description. Most metals' empty p shells aren't projected on, so their neighbours' counts and shares take in part of that weight."]}, "run_times": {"this_property": ["Our DFT code, r²SCAN+rVV10 single point with density of states, 2 runs (7 atoms, 7×7×7 k-mesh, 14×14×14 k-mesh for the density of states): 15 to 43 s each on 16 vCPUs.", "Of these, the runs added for the analysis of the shells (methods run: r²SCAN+rVV10) used 11 vCPU-minutes.", "Of these, the runs added for the analysis of the band edges (methods run: r²SCAN+rVV10) used 4.0 vCPU-minutes.", "A calculation may also rest on runs that weren't added for it."]}}